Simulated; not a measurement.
{"formula": "Ba2Zn3As2O2", "space_group": "I4/mmm", "property": "surface energy and band edges", "of": {"face": "(1 0 5)", "termination": "half a plane of O, with Zn at 0.72 Å beneath it as cut"}, "method": {"name": "r²SCAN on a slab, with HSE06 for the band edges that are marked so", "program": "dft", "known_error": "In our tests on ten faces, ionisation energies were on average 0.4 eV off in HSE06 and 0.8 in r²SCAN, and up to 1.1 and 1.7 too low (MgO), and seven faces' affinities 0.3 and 0.4 eV off on average, and up to 0.9 and 1.2; the surface energy is untested."}, "notes": ["The band edges are the crystal's own, and leave out the face's states in the gap.", "The cut leaves half of one plane on each side, and a face that ends in a whole plane can have very different values.", "The cut breaks 6.7 Ba–As (3.41 Å), 6.7 Ba–O (2.73 Å), 3.3 Zn–As (2.56 Å) and 1.7 Zn–O (2.08 Å) bonds per nm², besides 3.3 Zn–Zn (2.95 Å) contacts, for the two new faces together.", "The slab is bare and stoichiometric. A learned potential (PET-OMat) chose its cut and starting positions, from which r²SCAN relaxed it, with its middle held. A reconstruction may have been missed.", "The remaining notes are on the crystal's structure and ground state.", "The gap of an oxide of Zn, Cd, In or tetravalent Sn in r²SCAN is often half the real one."], "caution": "Some of these results are doubtful; see the notes after them.", "structure": {"cell": {"a": 4.168, "c": 19.912}, "sites": [["Ba", "4e", 0, 0, 0.4113], ["Zn", "2a", 0, 0, 0], ["Zn", "4d", 0, 0.5, 0.25], ["As", "4e", 0, 0, 0.1752], ["O", "4c", 0, 0.5, 0]], "relaxed_in": "r²SCAN", "starting_structure": "a calculated one from the Materials Project", "slab": {"atoms": 108, "thickness_A": 17.3, "surface_cell": {"a": 8.34, "b": 14.56, "gamma": 98.2}}}, "values": {"surface_energy_J_per_m2": 0.55, "ionisation_energy_eV": 3.58, "electron_affinity_eV": 2.93, "ionisation_energy_hse06_eV": 3.77, "electron_affinity_hse06_eV": 2.7, "gap_at_face_eV": 0.48, "filled_surface_states_above_valence_top_eV": 0.17, "tensile_surface_stress_averaged_over_directions_N_per_m": 0.0, "outer_atoms_move_out_from_slab_middle_A": {"O": -0.38}}, "ground_state": {"method": "r²SCAN", "program": "dft", "energy_above_hull_meV_per_atom": 6, "magnetic_order": "none"}, "notes_on_the_results": {"notes": ["Relaxed in a learned potential, the crystal itself gains a little by distorting, which may have lowered this surface energy by up to 0.05 J/m².", "The surface stress isn't converged with thickness: a thinner slab gives 0.2 N/m."]}, "run_times": {"this_property": ["The learned potential PET-OMat, first guess at the structure, which DFT may not use (9 atoms): 11 s on 4 vCPUs (AMD EPYC).", "The learned potential PET-OMat, screening and relaxations of candidate slabs, 3 runs (at most 128 atoms): from 91 s (1 face) to 7.0 min (13 faces) on 16 vCPUs (AMD EPYC), summing to 10 min.", "r²SCAN relaxation in a fixed cell, 2 runs (6 k-points, cell with vacuum): 57 s (54 atoms, 6 steps) and 79 s (72 atoms, 7 steps) on 16 vCPUs (AMD EPYC).", "r²SCAN single point, 4 runs: from 22 s (18 atoms, 96 k-points) to 4.8 min (72 atoms, 8 k-points, cell with vacuum) on 4 vCPUs, summing to 9.3 min.", "r²SCAN relaxation in a fixed cell, 8 runs (cell with vacuum): from 34 s (27 atoms, 12 k-points, 6 steps) to 2.5 min (108 atoms, 6 k-points, 7 steps) on 16 vCPUs (AMD EPYC), summing to 11 min.", "r²SCAN single point, 14 runs (cell with vacuum): from 20 s (54 atoms, 4 k-points) to 2.3 min (45 atoms, 65 k-points) on 16 vCPUs (AMD EPYC), summing to 14 min.", "r²SCAN single point, 6 runs: from 23 s (9 atoms, 189 k-points) to 1.7 min (9 atoms, 1,235 k-points) on 4 vCPUs (AMD EPYC), summing to 4.3 min.", "r²SCAN single point with band energies, 5 runs (cell with vacuum): from 1.7 min (45 atoms, 21 k-points, bands at 24 k-points) to 4.9 min (108 atoms, 8 k-points, bands at 17 k-points) on 16 vCPUs (AMD EPYC), summing to 14 min.", "r²SCAN single point with band energies (9 atoms, 147 k-points, bands at 1 k-point): 9 s on 4 vCPUs (AMD EPYC).", "HSE06 single point with band energies (9 atoms, 147 k-points, bands at 2 k-points): 21 s on 16 vCPUs (AMD EPYC).", "HSE06 single point, 5 runs (cell with vacuum): from 84 s (27 atoms, 8 k-points) to 4.7 min (72 atoms, 4 k-points) on 16 vCPUs (AMD EPYC), summing to 14 min.", "Together these used 18 vCPU-hours.", "These runs were for 5 cuts of its faces together."]}}